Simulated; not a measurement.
{"formula": "PbGaO(BO3)", "space_group": "Pnma", "property": "surface energy and band edges", "of": {"face": "(1 0 1)", "termination": "O, with B at 1.31 Å, Pb at 1.62 Å, 2 O at 1.97 Å, Pb at 2.37 Å and O at 2.77 Å beneath it as cut"}, "method": {"name": "r²SCAN on a slab, with HSE06 for the band edges that are marked so", "program": "dft", "known_error": "In our tests on ten faces, ionisation energies were on average 0.4 eV off in HSE06 and 0.8 in r²SCAN, and up to 1.1 and 1.7 too low (MgO), and seven faces' affinities 0.3 and 0.4 eV off on average, and up to 0.9 and 1.2; the surface energy is untested."}, "notes": ["The band edges are the crystal's own, and leave out the face's states in the gap.", "The cut isn't flat, but goes round some atoms.", "The cut breaks 6.2 Ga–O (2.08 Å) and 3.1 Pb–O (2.36 Å) bonds per nm², for the two new faces together.", "The slab is bare and stoichiometric. A learned potential (PET-OMat) chose its cut and starting positions, from which r²SCAN relaxed it, with its middle held. A reconstruction may have been missed.", "The remaining notes are on the crystal's structure and ground state.", "The gap in r²SCAN is typically 20 to 30% too narrow, by our tests.", "With spin–orbit coupling a gap in r²SCAN is usually too narrow, so it needn't be nearer the real one than the gap without."], "caution": "Some of these results are doubtful; see the notes after them.", "structure": {"cell": {"a": 7.093, "b": 5.902, "c": 8.223}, "sites": [["Pb", "4c", 0.0692, 0.25, 0.3599], ["Ga", "4a", 0, 0, 0], ["B", "4c", 0.2761, 0.25, 0.7634], ["O", "4c", 0.1748, 0.25, 0.9063], ["O", "4c", 0.4004, 0.25, 0.3845], ["O", "8d", 0.1716, 0.5474, 0.1924]], "relaxed_in": "r²SCAN", "starting_structure": "a measured one from the Crystallography Open Database", "slab": {"atoms": 84, "thickness_A": 16.1, "surface_cell": {"a": 5.9, "b": 10.86, "gamma": 90.0}}}, "values": {"surface_energy_J_per_m2": 0.73, "ionisation_energy_eV": 7.01, "electron_affinity_eV": 3.29, "ionisation_energy_hse06_eV": 7.43, "electron_affinity_hse06_eV": 3.08, "gap_at_face_eV": 2.02, "filled_surface_states_above_valence_top_eV": 1.7, "tensile_surface_stress_averaged_over_directions_N_per_m": 0.5, "outer_atoms_move_out_from_slab_middle_A": {"O": -0.99}}, "ground_state": {"method": "r²SCAN", "program": "dft", "energy_above_hull_meV_per_atom": 0, "magnetic_order": "none"}, "notes_on_the_results": {"notes": ["Relaxing moves O atoms by up to 1.3 Å, so the values are of a face that has rearranged, and may no longer end as it was cut.", "The values leave out spin–orbit coupling, which takes the crystal's gap from 3.72 to 3.51 eV, and can move both band edges."]}, "run_times": {"this_property": ["The learned potential PET-OMat, first guess at the structure, which DFT may not use (28 atoms): 11 s on 4 vCPUs (AMD EPYC).", "The learned potential PET-OMat, screening and relaxations of candidate slabs, 3 runs (at most 128 atoms): from 2.6 min (1 face) to 13 min (12 faces) on 16 vCPUs (AMD EPYC), summing to 19 min.", "r²SCAN relaxation in a fixed cell (56 atoms, 6 k-points, cell with vacuum, 9 steps): 1.7 min on 4 vCPUs (Intel Xeon 6975P-C).", "r²SCAN relaxation in a fixed cell, 5 runs (cell with vacuum): from 38 s (56 atoms, 6 k-points, 8 steps) to 68 s (84 atoms, 9 k-points, 8 steps) on 16 vCPUs (Intel Xeon), summing to 4.6 min.", "r²SCAN single point, 7 runs (cell with vacuum): from 16 s (56 atoms, 6 k-points) to 59 s (84 atoms, 12 k-points) on 16 vCPUs (Intel Xeon), summing to 3.8 min.", "r²SCAN single point, 5 runs: from 19 s (28 atoms, 36 k-points) to 69 s (56 atoms, 6 k-points, cell with vacuum) on 4 vCPUs (Intel Xeon), summing to 3.4 min.", "r²SCAN single point with band energies, 3 runs (84 atoms, cell with vacuum): from 62 s (8 k-points, bands at 18 k-points) to 83 s (12 k-points, bands at 22 k-points) on 16 vCPUs (Intel Xeon), summing to 3.8 min.", "r²SCAN single point with band energies, 2 runs (28 atoms, bands at 1 k-point): 20 s (16 k-points) and 22 s (24 k-points) on 4 vCPUs (Intel Xeon).", "HSE06 single point with band energies (28 atoms, 16 k-points, bands at 2 k-points): 28 s on 16 vCPUs (AMD EPYC).", "HSE06 single point, 3 runs (56 atoms, 6 k-points, cell with vacuum): 2.1 to 2.8 min each on 16 vCPUs (Intel Xeon), summing to 7.2 min.", "Together these used 11 vCPU-hours.", "These runs were for 3 cuts of its faces together."]}}